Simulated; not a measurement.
{"formula": "Cs3CaHg2Br9", "space_group": "P-3m1", "property": "Bader charges", "method": {"name": "r²SCAN+rVV10, with Bader's analysis of the density", "program": "our DFT code", "known_error": "In our tests on over 100 crystals, our DFT code's and VASP's mean charges of an element differed by 0.01 e in the median, and by about 0.3 e at most, in perchlorates, where our DFT code's match a calculation with all the electrons."}, "notes": ["Sites are numbered by element in the order of the structure's list, and are given only where an element's atoms differ by 0.05 e or more.", "A Bader charge is not an oxidation state: in a salt it's usually smaller, and in an alloy it also counts how the atoms share the space.", "Our own script averages the atoms' charges, and gives any maximum of the density on a bond between two like atoms of a non-metal or metalloid to those atoms.", "The values leave out spin–orbit coupling."], "caution": "The crystal's structure or ground state is in some doubt; see the notes after the results.", "structure": {"cell": {"a": 7.9, "c": 9.676}, "sites": [["Cs", "1a", 0, 0, 0], ["Cs", "2d", "1/3", "2/3", 0.3307], ["Ca", "1b", 0, 0, 0.5], ["Hg", "2d", "1/3", "2/3", 0.8366], ["Br", "3e", 0.5, 0, 0], ["Br", "6i", 0.1686, 0.8314, 0.6688]], "relaxed_in": "r²SCAN+rVV10", "starting_structure": "a calculated one from the Alexandria database"}, "values": {"mean_charges_e": {"Cs": 0.87, "Ca": 1.54, "Hg": 0.79, "Br": -0.64}, "charges_of_unlike_sites_e": {"Br1": -0.55, "Br2": -0.68}, "mean_basin_volumes_Å3": {"Cs": 40.5, "Ca": 13.2, "Hg": 20.3, "Br": 38.6}}, "ground_state": {"method": "r²SCAN+rVV10", "program": "our DFT code", "energy_above_hull_meV_per_atom": 20, "magnetic_order": "none"}, "notes_on_the_results": {"notes": ["The remaining notes are on the crystal's structure and ground state.", "At its size, the gap in r²SCAN+rVV10 is typically 20 to 40% too narrow, by our tests, and can be under half the real one."]}, "run_times": {"this_property": ["Our DFT code, r²SCAN+rVV10 single point with Bader charges (15 atoms, 100 k-points): 50 s on 4 vCPUs (Intel Xeon)."]}}